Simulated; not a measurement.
{"material": "monolayer HfS₂ on IrTe₂", "family": "contacts to monolayer semiconductors", "design": {"channel": "HfS2", "contact": "IrTe2", "face": null}, "system": "monolayer HfS₂ on IrTe₂", "channel": "HfS₂", "contact": "IrTe₂", "contact_structure": "1T", "contact_face": "(0001)", "method": "One unstrained sheet on a slab of the contact, relaxed in r²SCAN+rVV10 by our DFT code, with 0.1 eV of Gaussian smearing, from a structure that the learned potential PET-MAD had chosen and relaxed. The Fermi level and the electrostatic potential are from r²SCAN+rVV10 single points in our DFT code. The work of separation is from r²SCAN+rVV10 single points on the whole and its two parts, in our DFT code. The free sheet's HSE06 band edges, from our DFT code, with corrections for spin–orbit coupling and the k-mesh from r²SCAN+rVV10 in VASP 6.6.1 (our patched build), are placed by the electrostatic potential at the sheet's innermost atoms. The values are the cells' weighted mean. The contact's top face has distorted and its underside hasn't, so the change in the vacuum level is counted from that top face, with the sheet removed and the contact's atoms left in place. That face's work function is from a single point on each bare slab, in r²SCAN+rVV10 in our DFT code, and wasn't checked against experiment.", "check_against_measurements": {"summary": "Against published spectra of 18 monolayers on clean conductors (such as those of Bruix et al.), hole barriers were 0.20 eV off (root mean square, and 0.64 at worst), and the change from one channel to another 0.13 eV off, while three monolayer transistors' electron barriers (Xing et al. and Liu et al.) were 0.16 to 0.63 eV under the calculated ones. The change from one contact to another is much less sure: in those spectra it was 0.23 eV off, no better than predicting no change (0.20), and in devices, mostly of thicker flakes that were calculated as one sheet, it was 0.34 eV off against 0.42, a gain that rests on one laboratory's series, with only 5 of 14 large calculated changes measured at half their size or more. One more measured contact gave no result, as its relaxation didn't settle. A later comparison, with one spectrum each of MoSSe, WSSe, PtTe₂, phosphorene, arsenene and PbI₂ (such as that of Sakano et al.), was worse: their hole barriers were 0.38 eV off (0.73 for phosphorene), and a change of channel 0.41 eV, against 0.73 for predicting none. Beyond those, only the dichalcogenides of Mo and W, PtSe₂, InSe and GaSe were compared. The other properties, the metallic compounds and most of the other contacts weren't.", "properties": {"electron barrier": {"bar": "missed, with an error of 0.23 eV in a change of contact in spectra, against 0.20 for predicting no change, though it met the bar in devices and, over all the spectra, for a change of channel", "least_change_taken_as_resolved": "0.45 eV"}, "hole barrier": {"bar": "missed, with an error of 0.23 eV in a change of contact in spectra, against 0.20 for predicting no change, though it met the bar in devices and, over all the spectra, for a change of channel", "least_change_taken_as_resolved": "0.45 eV"}}, "failed": {"a barrier's change between two contacts, against spectra": "an error in a change of 0.23 eV, against a bar of 0.40 and 0.20 for predicting no change, though it beat that against devices"}}, "limits": "This is an ideal, clean and static contact to an undoped sheet, unlike a metal that is evaporated straight onto one. The free sheet's edges are moved rigidly, which leaves out the contact's screening of the gap and the mixing of their states. Barriers read from transistors can be far lower. Only pure Fe, Co and Ni have spin, and no charge density wave is looked for, though a contact's free top layer can relax into one. The sheet can shift one thin slab's work function by up to about 0.3 eV.", "definitions": "The electron barrier is the sheet's conduction edge less the Fermi level, and the hole barrier the Fermi level less its valence edge. The spacing is between the two facing planes of atoms. The work of separation parts the two without letting either relax.", "free_sheet": {"structure": "1T", "lattice_A": [3.633, 3.633], "ionisation_energy_eV": 6.946, "electron_affinity_eV": 4.893}, "values": {"electron_barrier_eV": 0.299, "hole_barrier_eV": 1.754, "work_function_of_slab_underside_eV": 5.13, "work_function_of_bare_top_face_eV": 4.977, "vacuum_level_change_on_adding_sheet_eV": 0.197, "rigid_work_of_separation_J_per_m2": 0.275, "spacing_between_outer_planes_A": 3.339}, "cells": [{"contact_thickness": "2 layers", "contact_strains": [0.0314, -0.0312], "area_A2": 228.64, "weight": 1, "values": {"electron_barrier_eV": 0.299, "hole_barrier_eV": 1.754, "work_function_of_slab_underside_eV": 5.13, "work_function_of_bare_top_face_eV": 4.977, "vacuum_level_change_on_adding_sheet_eV": 0.197, "rigid_work_of_separation_J_per_m2": 0.275, "spacing_between_outer_planes_A": 3.339}, "largest_force_eV_per_A": 0.024, "structure_from_learned_potential": {"cell_A": [[-14.533, 0.0, 0.0], [5.45, -15.732, 0.0], [0.0, 0.0, 28.39]], "symbols": ["Hf", "S", "S", "Hf", "S", "S", "Hf", "S", "S", "Hf", "S", "S", "Hf", "S", "S", "Hf", "S", "S", "Hf", "S", "S", "Hf", "S", "S", "Hf", "S", "S", "Hf", "S", "S", "Hf", "S", "S", "Hf", "S", "S", "Hf", "S", "S", "Hf", "S", "S", "Hf", "S", "S", "Hf", "S", "S", "Hf", "S", "S", "Hf", "S", "S", "Hf", "S", "S", "Hf", "S", "S", "Te", "Te", "Te", "Te", "Te", "Te", "Te", "Te", "Te", "Te", "Te", "Te", "Te", "Te", "Te", "Te", "Te", "Ir", "Ir", "Ir", "Ir", "Ir", "Ir", "Ir", "Ir", "Ir", "Ir", "Ir", "Ir", "Ir", "Ir", "Ir", "Ir", "Ir", "Te", "Te", "Te", "Te", "Te", "Te", "Te", "Te", "Te", "Te", "Te", "Te", "Te", "Te", "Te", "Te", "Te", "Te", "Te", "Te", "Te", "Te", "Te", "Te", "Te", "Te", "Te", "Te", "Te", "Te", "Te", "Te", "Te", "Te", "Ir", "Ir", "Ir", "Ir", "Ir", "Ir", "Ir", "Ir", "Ir", "Ir", "Ir", "Ir", "Ir", "Ir", "Ir", "Ir", "Ir", "Te", "Te", "Te", "Te", "Te", "Te", "Te", "Te", "Te", "Te", "Te", "Te", "Te", "Te", "Te", "Te", "Te"], "positions_A": [[-16.754, -21.017, 19.902], [-16.763, -18.941, 21.37], [-14.929, -19.95, 18.503], [-18.562, -17.87, 19.937], [-18.564, -15.77, 21.367], [-16.728, -16.824, 18.523], [-20.372, -14.728, 19.925], [-20.38, -12.616, 21.331], [-18.541, -13.691, 18.48], [-22.19, -11.585, 19.875], [-22.216, -9.479, 21.293], [-20.365, -10.542, 18.443], [-13.126, -21.032, 19.934], [-13.112, -18.952, 21.39], [-11.326, -19.97, 18.478], [-14.932, -17.877, 19.979], [-14.918, -15.764, 21.389], [-13.113, -16.844, 18.536], [-16.734, -14.729, 19.95], [-16.723, -12.608, 21.341], [-14.909, -13.71, 18.48], [-18.553, -11.59, 19.909], [-18.558, -9.48, 21.319], [-16.73, -10.548, 18.449], [-20.386, -8.442, 19.889], [-20.398, -6.355, 21.336], [-18.573, -7.386, 18.461], [-9.479, -21.03, 19.881], [-9.465, -18.959, 21.352], [-7.678, -19.949, 18.428], [-11.302, -17.888, 19.973], [-11.282, -15.778, 21.381], [-9.498, -16.846, 18.511], [-13.099, -14.734, 19.946], [-13.085, -12.605, 21.323], [-11.285, -13.72, 18.469], [-14.907, -11.589, 19.886], [-14.898, -9.474, 21.287], [-13.1, -10.557, 18.397], [-16.741, -8.445, 19.888], [-16.73, -6.355, 21.323], [-14.943, -7.385, 18.407], [-5.846, -21.017, 19.848], [-5.85, -18.952, 21.332], [-4.017, -19.938, 18.448], [-7.659, -17.879, 19.928], [-7.653, -15.782, 21.359], [-5.841, -16.821, 18.484], [-9.473, -14.733, 19.938], [-9.475, -12.609, 21.32], [-7.658, -13.706, 18.467], [-11.28, -11.585, 19.857], [-11.29, -9.472, 21.26], [-9.463, -10.548, 18.402], [-13.101, -8.439, 19.821], [-13.101, -6.356, 21.273], [-11.289, -7.37, 18.374], [-9.476, -8.432, 19.828], [-9.501, -6.353, 21.286], [-7.647, -7.365, 18.423], [-11.75, -2.5, 15.27], [-7.821, -1.748, 15.218], [-3.942, -0.829, 15.141], [-0.208, 0.375, 15.428], [-9.126, -5.43, 15.17], [-5.043, -4.625, 15.16], [-1.029, -3.167, 15.395], [-10.532, -9.056, 15.18], [-6.432, -8.389, 15.14], [-2.467, -6.929, 15.412], [1.331, -6.134, 15.2], [-7.839, -12.053, 15.132], [-3.843, -10.756, 15.378], [-0.055, -9.834, 15.189], [-5.211, -14.654, 15.212], [-1.38, -13.626, 15.134], [2.623, -12.657, 15.191], [-11.368, -4.729, 13.874], [-7.262, -3.968, 13.867], [-3.182, -3.111, 13.875], [0.611, -1.599, 13.936], [-8.641, -7.683, 13.831], [-4.551, -6.93, 13.814], [-0.945, -5.303, 13.933], [-10.037, -11.292, 13.811], [-5.93, -10.7, 13.792], [-2.33, -9.071, 13.934], [1.761, -8.367, 13.869], [-7.512, -14.385, 13.794], [-3.685, -12.888, 13.865], [0.392, -12.078, 13.854], [-9.996, -1.112, 13.84], [-6.158, -0.144, 13.866], [3.145, -14.908, 13.859], [-9.471, -3.346, 12.514], [-5.512, -2.385, 12.595], [-1.686, -1.364, 12.486], [-12.107, -0.605, 12.309], [-6.833, -6.195, 12.539], [-3.061, -5.242, 12.36], [0.97, -3.938, 12.595], [-8.207, -9.891, 12.497], [-4.422, -9.054, 12.329], [-0.448, -7.627, 12.592], [-10.88, -6.976, 12.533], [-5.843, -12.83, 12.348], [-1.825, -11.381, 12.576], [2.236, -10.61, 12.535], [-2.908, -15.172, 12.556], [0.942, -14.272, 12.471], [-9.667, -13.508, 12.411], [-11.861, -2.776, 9.771], [-7.908, -1.851, 9.771], [-3.954, -0.925, 9.771], [0.0, 0.0, 9.771], [-9.19, -5.553, 9.771], [-5.236, -4.627, 9.771], [-1.282, -3.702, 9.771], [-10.472, -9.254, 9.771], [-6.518, -8.329, 9.771], [-2.565, -7.404, 9.771], [1.389, -6.478, 9.771], [-7.801, -12.031, 9.771], [-3.847, -11.105, 9.771], [0.107, -10.18, 9.771], [-5.129, -14.807, 9.771], [-1.176, -13.882, 9.771], [2.778, -12.956, 9.771], [-11.398, -4.936, 8.419], [-7.445, -4.01, 8.419], [-3.491, -3.085, 8.419], [0.463, -2.159, 8.419], [-8.727, -7.712, 8.419], [-4.773, -6.786, 8.419], [-0.819, -5.861, 8.419], [-10.009, -11.414, 8.419], [-6.055, -10.488, 8.419], [-2.102, -9.563, 8.419], [1.852, -8.637, 8.419], [-7.338, -14.19, 8.419], [-3.384, -13.264, 8.419], [0.57, -12.339, 8.419], [-10.116, -1.234, 8.419], [-6.162, -0.308, 8.419], [3.241, -15.115, 8.419], [-9.653, -3.393, 7.0], [-5.699, -2.468, 7.0], [-1.745, -1.542, 7.0], [-12.324, -0.617, 7.0], [-6.982, -6.17, 7.0], [-3.028, -5.244, 7.0], [0.926, -4.319, 7.0], [-8.264, -9.871, 7.0], [-4.31, -8.946, 7.0], [-0.356, -8.02, 7.0], [-10.935, -7.095, 7.0], [-5.592, -12.648, 7.0], [-1.638, -11.722, 7.0], [2.315, -10.797, 7.0], [-2.921, -15.424, 7.0], [1.033, -14.498, 7.0], [-9.546, -13.573, 7.0]]}, "structure_after_dft": {"cell_A": [[-14.533, 0.0, 0.0], [5.45, -15.732, 0.0], [0.0, 0.0, 28.39]], "symbols": ["Hf", "S", "S", "Hf", "S", "S", "Hf", "S", "S", "Hf", "S", "S", "Hf", "S", "S", "Hf", "S", "S", "Hf", "S", "S", "Hf", "S", "S", "Hf", "S", "S", "Hf", "S", "S", "Hf", "S", "S", "Hf", "S", "S", "Hf", "S", "S", "Hf", "S", "S", "Hf", "S", "S", "Hf", "S", "S", "Hf", "S", "S", "Hf", "S", "S", "Hf", "S", "S", "Hf", "S", "S", "Te", "Te", "Te", "Te", "Te", "Te", "Te", "Te", "Te", "Te", "Te", "Te", "Te", "Te", "Te", "Te", "Te", "Ir", "Ir", "Ir", "Ir", "Ir", "Ir", "Ir", "Ir", "Ir", "Ir", "Ir", "Ir", "Ir", "Ir", "Ir", "Ir", "Ir", "Te", "Te", "Te", "Te", "Te", "Te", "Te", "Te", "Te", "Te", "Te", "Te", "Te", "Te", "Te", "Te", "Te", "Te", "Te", "Te", "Te", "Te", "Te", "Te", "Te", "Te", "Te", "Te", "Te", "Te", "Te", "Te", "Te", "Te", "Ir", "Ir", "Ir", "Ir", "Ir", "Ir", "Ir", "Ir", "Ir", "Ir", "Ir", "Ir", "Ir", "Ir", "Ir", "Ir", "Ir", "Te", "Te", "Te", "Te", "Te", "Te", "Te", "Te", "Te", "Te", "Te", "Te", "Te", "Te", "Te", "Te", "Te"], "positions_A": [[-16.75, -21.014, 19.982], [-16.766, -18.946, 21.468], [-14.929, -19.936, 18.59], [-18.559, -17.866, 20.027], [-18.568, -15.76, 21.45], [-16.719, -16.824, 18.616], [-20.367, -14.728, 19.98], [-20.374, -12.61, 21.381], [-18.523, -13.698, 18.544], [-22.183, -11.585, 19.915], [-22.206, -9.483, 21.343], [-20.362, -10.54, 18.485], [-13.119, -21.032, 20.006], [-13.103, -18.961, 21.483], [-11.322, -19.96, 18.556], [-14.927, -17.876, 20.08], [-14.918, -15.759, 21.493], [-13.113, -16.842, 18.631], [-16.729, -14.725, 20.035], [-16.729, -12.594, 21.415], [-14.9, -13.714, 18.573], [-18.546, -11.587, 19.947], [-18.558, -9.48, 21.364], [-16.714, -10.547, 18.505], [-20.379, -8.44, 19.926], [-20.395, -6.369, 21.405], [-18.566, -7.367, 18.514], [-9.476, -21.028, 19.943], [-9.456, -18.967, 21.433], [-7.671, -19.95, 18.502], [-11.294, -17.888, 20.055], [-11.265, -15.78, 21.472], [-9.495, -16.852, 18.584], [-13.094, -14.735, 20.048], [-13.08, -12.595, 21.414], [-11.292, -13.728, 18.556], [-14.902, -11.584, 19.961], [-14.901, -9.466, 21.358], [-13.098, -10.558, 18.478], [-16.735, -8.443, 19.932], [-16.726, -6.364, 21.391], [-14.932, -7.38, 18.469], [-5.843, -21.014, 19.926], [-5.854, -18.952, 21.418], [-4.014, -19.93, 18.534], [-7.658, -17.879, 19.995], [-7.644, -15.78, 21.429], [-5.829, -16.83, 18.559], [-9.466, -14.734, 20.007], [-9.458, -12.608, 21.386], [-7.657, -13.716, 18.524], [-11.275, -11.585, 19.931], [-11.284, -9.47, 21.334], [-9.472, -10.549, 18.465], [-13.096, -8.435, 19.889], [-13.102, -6.357, 21.351], [-11.29, -7.362, 18.448], [-9.471, -8.43, 19.888], [-9.5, -6.359, 21.366], [-7.654, -7.35, 18.487], [-11.74, -2.486, 15.223], [-7.811, -1.722, 15.166], [-3.931, -0.811, 15.108], [-0.187, 0.355, 15.342], [-9.085, -5.415, 15.157], [-5.019, -4.618, 15.152], [-1.018, -3.196, 15.334], [-10.485, -9.053, 15.158], [-6.402, -8.35, 15.122], [-2.427, -6.935, 15.36], [1.379, -6.146, 15.173], [-7.822, -12.003, 15.1], [-3.836, -10.737, 15.309], [-0.027, -9.836, 15.154], [-5.211, -14.622, 15.177], [-1.344, -13.62, 15.089], [2.646, -12.673, 15.135], [-11.329, -4.729, 13.881], [-7.246, -3.952, 13.848], [-3.194, -3.094, 13.832], [0.624, -1.655, 13.871], [-8.63, -7.651, 13.803], [-4.526, -6.905, 13.769], [-0.878, -5.349, 13.881], [-10.029, -11.263, 13.767], [-5.936, -10.637, 13.732], [-2.297, -9.078, 13.871], [1.803, -8.381, 13.858], [-7.491, -14.313, 13.746], [-3.64, -12.889, 13.818], [0.407, -12.075, 13.811], [-9.992, -1.073, 13.823], [-6.152, -0.142, 13.817], [3.154, -14.91, 13.801], [-9.459, -3.316, 12.507], [-5.506, -2.394, 12.539], [-1.666, -1.37, 12.453], [-12.093, -0.579, 12.296], [-6.805, -6.178, 12.506], [-3.019, -5.235, 12.336], [1.014, -3.975, 12.544], [-8.193, -9.861, 12.454], [-4.405, -9.029, 12.28], [-0.399, -7.664, 12.538], [-10.868, -6.973, 12.5], [-5.817, -12.79, 12.31], [-1.799, -11.38, 12.517], [2.254, -10.622, 12.482], [-2.907, -15.164, 12.504], [0.954, -14.284, 12.433], [-9.644, -13.5, 12.387], [-11.861, -2.776, 9.727], [-7.908, -1.851, 9.727], [-3.954, -0.925, 9.727], [0.0, 0.0, 9.727], [-9.19, -5.553, 9.727], [-5.236, -4.627, 9.727], [-1.282, -3.702, 9.727], [-10.472, -9.254, 9.727], [-6.518, -8.329, 9.727], [-2.565, -7.404, 9.727], [1.389, -6.478, 9.727], [-7.801, -12.031, 9.727], [-3.847, -11.105, 9.727], [0.107, -10.18, 9.727], [-5.129, -14.807, 9.727], [-1.176, -13.882, 9.727], [2.778, -12.956, 9.727], [-11.398, -4.936, 8.371], [-7.445, -4.01, 8.371], [-3.491, -3.085, 8.371], [0.463, -2.159, 8.371], [-8.727, -7.712, 8.371], [-4.773, -6.786, 8.371], [-0.819, -5.861, 8.371], [-10.009, -11.414, 8.371], [-6.055, -10.488, 8.371], [-2.102, -9.563, 8.371], [1.852, -8.637, 8.371], [-7.338, -14.19, 8.371], [-3.384, -13.264, 8.371], [0.57, -12.339, 8.371], [-10.116, -1.234, 8.371], [-6.162, -0.308, 8.371], [3.241, -15.115, 8.371], [-9.653, -3.393, 6.965], [-5.699, -2.468, 6.965], [-1.745, -1.542, 6.965], [-12.324, -0.617, 6.965], [-6.982, -6.17, 6.965], [-3.028, -5.244, 6.965], [0.926, -4.319, 6.965], [-8.264, -9.871, 6.965], [-4.31, -8.946, 6.965], [-0.356, -8.02, 6.965], [-10.935, -7.095, 6.965], [-5.592, -12.648, 6.965], [-1.638, -11.722, 6.965], [2.315, -10.797, 6.965], [-2.921, -15.424, 6.965], [1.033, -14.498, 6.965], [-9.546, -13.573, 6.965]]}}], "notes_on_the_results": {"notes": ["the contact's top layer has distorted, by up to 0.39 Å, as in a charge density wave that fits this cell or by the sheet's pull, while the slab's bottom was held flat, so the barriers include any change that this makes in the contact"]}, "run_times": ["starting structure from the learned potential PET-MAD (162 atoms): 75 s on 16 vCPUs (Intel Xeon).", "r²SCAN+rVV10 relaxation in our DFT code (162 atoms): 1,791 s on 60 vCPUs (AMD EPYC).", "r²SCAN+rVV10 single point in our DFT code (162 atoms): 321 s on 60 vCPUs (AMD EPYC).", "r²SCAN+rVV10 single points on the whole and its two parts in our DFT code (162 atoms): 631 s on 60 vCPUs (AMD EPYC).", "single point in r²SCAN+rVV10, in our DFT code (102 atoms): 140 s on 32 vCPUs (AMD EPYC)."]}